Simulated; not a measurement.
{"formula": "AuZn13", "space_group": "C2/m", "property": "relaxed structure and formation energy", "method": {"name": "r²SCAN", "program": "dft", "known_error": "On alloys and other crystals with few anions or none in our tests, it missed measured formation enthalpies by 0.05 eV per atom and volumes by 1.5% on average. Its competing phases and elements may have used any of our builds. Put on one zero, their energies agreed within 0.13 meV per atom in nine of ten, but about one magnetic run in fifty ended in another state."}, "notes": ["The values with spin–orbit coupling rest on a further run, with no atom moved. All the others leave it out.", "The hull is built from a list of measured and predicted phases of these elements, in the same method. Most of those were relaxed by a learned potential and then loosely by DFT, which in a few left the potential's cell as it was.", "In our tests the cohesive energies of 22 transition metals missed by 0.4 eV per atom on average, and a compound carries its elements' errors in proportion.", "The states at the Fermi level are averaged over about 0.1 eV.", "A label such as Zn1 counts that element's sites, in the structure's order.", "The formation energy is relative to fcc Au and hcp Zn.", "Our list of phases has no other structure of this formula, so none was compared."], "structure": {"cell": {"a": 10.962, "b": 7.303, "c": 5.274, "beta": 101.9}, "sites": [["Au", "2a", 0, 0, 0], ["Zn", "2c", 0, 0, 0.5], ["Zn", "4i", 0.221, 0, 0.8296], ["Zn", "4i", 0.3968, 0, 0.5794], ["Zn", "8j", 0.0936, 0.3198, 0.8425], ["Zn", "8j", 0.1829, 0.1803, 0.3102]], "relaxed_in": "r²SCAN", "before_relaxation": {"source": "a calculated one, made by putting other elements into a structure from the Materials Project or the Crystallography Open Database and relaxing it with the learned potential PET-OMat", "space_group": "C2/m", "cell": {"a": 10.961, "b": 7.52, "c": 5.431, "beta": 101.83}, "sites": [["Au", "2a", 0, 0, 0], ["Zn", "2c", 0, 0, 0.5], ["Zn", "4i", 0.2287, 0, 0.86], ["Zn", "4i", 0.3903, 0, 0.5729], ["Zn", "8j", 0.0844, 0.3155, 0.8276], ["Zn", "8j", 0.1858, 0.1855, 0.2999]]}}, "values": {"formation_energy_eV_per_atom": -0.004, "energy_above_hull_meV_per_atom": 47, "cohesive_energy_eV_per_atom": 1.62, "band_gap_eV": 0.0, "states_at_fermi_level_per_eV_per_atom": 0.21, "unenhanced_sommerfeld_coefficient_mJ_per_K2_per_mol_of_atoms": 0.48, "density_g_per_cm3": 8.42, "volume_Å3_per_atom": 14.75, "magnetic_order": "none", "formation_energy_with_spin_orbit_eV_per_atom": -0.009, "band_gap_with_spin_orbit_eV": 0.0, "states_at_fermi_level_with_spin_orbit_per_eV_per_atom": 0.21, "dimensions_of_bonding": 3, "is_polar": false, "nearest_neighbours_Å": {"Zn–Zn": 2.45, "Au–Zn": 2.64}, "neighbours": {"Au": "12 Zn (2 at 2.64, 4 at 2.66 and 6 at 2.75 Å) [icosahedron]", "Zn1": "2 Au at 2.64 Å and 10 Zn (2 at 2.67, 4 at 2.75 and 4 at 3.00 Å) [distorted icosahedron]", "Zn2": "12 Zn at 2.55 to 2.99 Å and 1 Au at 2.75 Å", "Zn3": "10 Zn at 2.55 to 2.81 Å", "Zn4": "10 Zn at 2.61 to 3.14 Å and 1 Au at 2.75 Å", "Zn5": "11 Zn at 2.45 to 3.14 Å and 1 Au at 2.66 Å"}, "lowest_mixture_of_other_formulas": [{"formula": "Zn", "share_of_atoms": 0.714}, {"formula": "AuZn3", "space_group": "Pm-3n", "share_of_atoms": 0.286, "formation_energy_eV_per_atom": -0.18, "structure_is_from": "the Materials Project"}], "energy_above_that_mixture_meV_per_atom": 47}, "notes_on_the_results": {"notes": ["DFT reaches this structure both by itself and after a learned potential has taken the relaxation's first steps. No distortion of lower symmetry was looked for, except any that an order of spins or orbitals brings, so the crystal may be unstable against one.", "No lower state came from starting with parallel spins."]}, "run_times": {"relaxation_and_ground_state": ["The learned potential PET-MAD, first guess at the structure, which DFT may not use (14 atoms): 14 s on 4 vCPUs (AMD EPYC).", "r²SCAN single point, 3 runs (14 atoms): from 16 s (50 k-points, spin-polarised) to 17 s (48 k-points, spin-polarised) on 4 vCPUs (AMD EPYC), summing to 49 s.", "r²SCAN single point, 3 runs (14 atoms): from 12 s (180 k-points, spin-polarised, light settings) to 14 s (480 k-points) on 16 vCPUs (AMD EPYC), summing to 38 s.", "r²SCAN relaxation, 3 runs (14 atoms): from 8 s (64 k-points, 6 steps) to 27 s (480 k-points, 6 steps) on 16 vCPUs (AMD EPYC), summing to 56 s.", "r²SCAN single point with band energies (14 atoms, 216 k-points, bands at 297 k-points): 22 s on 16 vCPUs (AMD EPYC).", "r²SCAN single point with density of states (14 atoms, 105 k-points, 840-point k-mesh for the density of states): 15 s on 16 vCPUs (AMD EPYC).", "r²SCAN+SOC single point with density of states (14 atoms, 105 k-points, 840-point k-mesh for the density of states): 56 s on 16 vCPUs (AMD EPYC).", "Together these used 54 vCPU-minutes."]}}